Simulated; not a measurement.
{"formula": "Sr3Nb4O12", "space_group": "Im-3", "property": "electric field gradients and quadrupole couplings", "method": {"name": "r²SCAN", "program": "dft", "known_error": "In our tests on 74 crystals, 83 quadrupole couplings of various elements lay typically 10% from the measured ones, and within 25% four times in five, though small ones can be far off."}, "notes": ["The gradients are for atoms at rest. Vzz is the tensor's principal value of largest size. A coupling is the size of eQVzz/h, for the isotope's tabulated quadrupole moment Q (Stone, IAEA, INDC(NDS)-0833, 2021)."], "caution": "Some of these results are doubtful; see the notes after them.", "values": {"sites": {"Sr": {"Vzz_1e21_V_per_m2": -2.72, "asymmetry": 0.42, "isotope": "87Sr", "quadrupole_coupling_size_MHz": 20.1, "highest_NQR_line_MHz": 3.3}, "Nb": {"Vzz_1e21_V_per_m2": 3.89, "asymmetry": 0.0, "Vzz_axis": "along ⟨111⟩", "isotope": "93Nb", "quadrupole_coupling_size_MHz": 30.1, "highest_NQR_line_MHz": 5.01}, "O": {"Vzz_1e21_V_per_m2": -0.81, "asymmetry": 0.29, "isotope": "17O", "quadrupole_coupling_size_MHz": 0.503, "highest_NQR_line_MHz": 0.148}}}, "structure": {"cell": {"a": 7.994}, "sites": [["Sr", "6b", 0, 0.5, 0.5], ["Nb", "8c", 0.25, 0.25, 0.25], ["O", "24g", 0, 0.2458, 0.2661]], "relaxed_in": "r²SCAN", "starting_structure": "a calculated one from the Alexandria database"}, "ground_state": {"method": "r²SCAN", "program": "dft", "energy_above_hull_meV_per_atom": 2, "magnetic_order": "none"}, "notes_on_the_results": {"notes": ["Among the atoms of Nb, Vzz lies along 4 different directions.", "By Löwdin's projections, Nb's d orbitals hold 3.20 electrons, and dxy + dx²−y² − (dxz + dyz)/2 − dz² is +0.07, with z along the axis of Vzz. These counts move charge from anions to cations, so they compare only between sites with like neighbours, and to about 0.03 electron. A positive imbalance makes Vzz more positive, but uneven p orbitals, which aren't counted, often outweigh it.", "At Sr and O, a coarser mesh of k-points may change the gradient by up to a quarter, or by 0.04 × 10²¹ V/m² where it is small."]}, "run_times": {"this_property": ["r²SCAN single point with electric field gradients (19 atoms, 9×9×9 k-mesh): 6 s on 16 vCPUs (AMD EPYC).", "r²SCAN single point with electric field gradients (19 atoms, 7×7×7 k-mesh): 12 s on 4 vCPUs (AMD EPYC).", "r²SCAN single point (19 atoms, 7×7×7 k-mesh): 16 s on 4 vCPUs (AMD EPYC).", "Together these used 3.5 vCPU-minutes."]}}